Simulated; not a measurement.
{"formula": "SrAuSb", "space_group": "P6_3/mmc", "property": "electric field gradients and quadrupole couplings", "method": {"name": "r²SCAN+rVV10", "program": "dft", "known_error": "These runs use's own PAW data, which differ from the ground state's."}, "notes": ["The gradients are for atoms at rest. Vzz is the tensor's principal value of largest size. A coupling is the size of eQVzz/h, for the isotope's tabulated quadrupole moment Q (Stone, IAEA, INDC(NDS)-0833, 2021).", "Spin–orbit coupling is left out, which can move the gradients at and beside Au and Sb. In our tests it moved some heavy elements' by next to nothing, and Bi's in Bi₂Se₃ by over half."], "caution": "Some of these results are doubtful; see the notes after them.", "values": {"sites": {"Sr": {"Vzz_1e21_V_per_m2": 0.19, "asymmetry": 0.0, "isotope": "87Sr", "quadrupole_coupling_size_MHz": 1.37, "highest_NQR_line_MHz": 0.228}, "Au": {"Vzz_1e21_V_per_m2": 39.8, "asymmetry": 0.0, "Vzz_axis": "along c", "isotope": "197Au", "quadrupole_coupling_size_MHz": 527, "highest_NQR_line_MHz": 263}, "Sb": {"Vzz_1e21_V_per_m2": -22.6, "asymmetry": 0.0, "isotope": "121Sb", "quadrupole_coupling_size_MHz": 297, "highest_NQR_line_MHz": 89.0}}}, "structure": {"cell": {"a": 4.7, "c": 8.68}, "sites": [["Sr", "2a", 0, 0, 0], ["Au", "2c", "1/3", "2/3", 0.25], ["Sb", "2d", "1/3", "2/3", 0.75]], "relaxed_in": "r²SCAN+rVV10", "starting_structure": "a calculated one from the Open Quantum Materials Database"}, "ground_state": {"method": "r²SCAN+rVV10", "program": "dft", "energy_above_hull_meV_per_atom": 0, "magnetic_order": "none"}, "notes_on_the_results": {"notes": ["By Löwdin's projections in the DFT code, Au's d orbitals hold 9.69 electrons, and dxy + dx²−y² − (dxz + dyz)/2 − dz² is −0.06, with z along the axis of Vzz. These counts move charge from anions to cations, so they compare only between sites with like neighbours, and to about 0.03 electron. A positive imbalance makes Vzz more positive, but uneven p orbitals, which aren't counted, often outweigh it.", "The gradient at Au is less sure than the known error says. Those of linear gold(I) were 11 to 38% too small, and those of square-planar gold(III) up to 1.9 mm/s off, most of all where the measured one is near zero.", "At Sr and Sb, a coarser mesh of k-points may change the gradient by up to a quarter, or by 0.04 × 10²¹ V/m² where it is small.", "The remaining notes are on the crystal's structure and ground state.", "The crystal's relaxation began in space group P6_3mc with 6 atoms in the primitive cell, and ended within 0.03 Å of the higher symmetry of space group P6_3/mmc.", "Learned potentials relaxed some other structures of this formula and put them higher, and DFT didn't calculate them, so one may still be lower."]}, "run_times": {"this_property": ["r²SCAN+rVV10 single point with electric field gradients (6 atoms, 3,000 k-points): 36 s on 4 vCPUs (Intel Xeon).", "r²SCAN+rVV10 single point with electric field gradients on a coarser k-mesh as a check (6 atoms, 1,568 k-points): 20 s on 4 vCPUs (Intel Xeon).", "r²SCAN+rVV10 single point (6 atoms, 726 k-points): 15 s on 4 vCPUs (AMD EPYC).", "Together these used 4.7 vCPU-minutes."]}}